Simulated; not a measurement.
{"formula": "Cu2AuAlSe4", "space_group": "I-42m", "property": "relaxed structure and formation energy", "method": {"name": "r²SCAN", "program": "dft", "known_error": "On compounds other than oxides and halides in our tests, it missed measured formation enthalpies by 0.06 eV per atom and volumes by 1.6% on average. Its competing phases and elements may have used any of our builds. Put on one zero, their energies agreed within 0.13 meV per atom in nine of ten, but about one magnetic run in fifty ended in another state."}, "notes": ["A learned potential took the relaxation's first steps, and DFT finished it. No distortion of lower symmetry was looked for, except any that an order of spins or orbitals brings, so the crystal may be unstable against one.", "The values with spin–orbit coupling rest on a further run, with no atom moved. All the others leave it out.", "The hull is built from a list of measured and predicted phases of these elements, in the same method. Most of those were relaxed by a learned potential and then loosely by DFT, which in a few left the potential's cell as it was.", "In our tests the cohesive energies of 22 transition metals missed by 0.4 eV per atom on average, and a compound carries its elements' errors in proportion.", "The states at the Fermi level are averaged over about 0.1 eV.", "The formation energy is relative to fcc Cu, fcc Au, fcc Al and trigonal Se.", "Our list of phases has no other structure of this formula, so none was compared."], "values": {"formation_energy_eV_per_atom": -0.384, "energy_above_hull_meV_per_atom": 79, "cohesive_energy_eV_per_atom": 3.5, "band_gap_eV": 0.0, "states_at_fermi_level_per_eV_per_atom": 0.76, "unenhanced_sommerfeld_coefficient_mJ_per_K2_per_mol_of_atoms": 1.8, "density_g_per_cm3": 6.24, "volume_Å3_per_atom": 22.17, "magnetic_order": "none", "formation_energy_with_spin_orbit_eV_per_atom": -0.382, "band_gap_with_spin_orbit_eV": 0.0, "states_at_fermi_level_with_spin_orbit_per_eV_per_atom": 0.75, "dimensions_of_bonding": 3, "is_polar": false, "nearest_neighbours_Å": {"Cu–Se": 2.39, "Al–Se": 2.4, "Au–Se": 2.56}, "neighbours": {"Cu": "4 Se at 2.39 Å [CuSe₄ tetrahedron, angles 107 to 114°]", "Au": "4 Se at 2.56 Å [AuSe₄ tetrahedron]", "Al": "4 Se at 2.40 Å [AlSe₄ tetrahedron, angles 105 to 112°]", "Se": "2 Cu at 2.39 Å, 1 Al at 2.40 Å and 1 Au at 2.56 Å"}, "shortest_distances_of_other_pairs_Å": {"Cu–Au": 3.95, "Cu–Al": 3.95}, "lowest_mixture_of_other_formulas": [{"formula": "Cu2AlSe3", "space_group": "Cc", "share_of_atoms": 0.75, "formation_energy_eV_per_atom": -0.573, "structure_is_from": "OQMD"}, {"formula": "AuSe", "space_group": "C2/m", "share_of_atoms": 0.25, "formation_energy_eV_per_atom": -0.132, "structure_is_from": "the Materials Project"}], "energy_above_that_mixture_meV_per_atom": 79}, "structure": {"cell": {"a": 5.673, "c": 11.023}, "sites": [["Cu", "4d", 0, 0.5, 0.25], ["Au", "2a", 0, 0, 0], ["Al", "2b", 0, 0, 0.5], ["Se", "8i", 0.2377, 0.2377, 0.3677]], "relaxed_in": "r²SCAN", "before_relaxation": {"source": "a calculated one from the Alexandria database", "space_group": "I-42m", "cell": {"a": 5.72, "c": 11.19}, "sites": [["Cu", "4d", 0, 0.5, 0.25], ["Au", "2a", 0, 0, 0], ["Al", "2b", 0, 0, 0.5], ["Se", "8i", 0.2378, 0.2378, 0.3676]]}}, "notes_on_the_results": {"notes": ["Through its 4 Se, Cu shares corners with 4 Cu (Cu–Se–Cu 114°), 4 Au and 4 Al. Through its 4 Se, Au shares corners with 8 Cu and 4 Al. Through its 4 Se, Al shares corners with 8 Cu and 4 Au.", "No lower state came from starting with parallel or opposed spins. The first, coarse run had moments, which died in the relaxation."]}, "run_times": {"relaxation_and_ground_state": ["The learned potential PET-MAD, first guess at the structure, which DFT may not use (8 atoms): 9 s on 4 vCPUs (AMD EPYC).", "r²SCAN single point, 10 runs: from 8 s (8 atoms, 200 k-points, light settings) to 38 s (16 atoms, 100 k-points, spin-polarised, light settings) on 4 vCPUs (AMD EPYC), summing to 3.4 min.", "r²SCAN single point, 2 runs (16 atoms, 108 k-points, spin-polarised, light settings): 18 to 19 s each on 16 vCPUs (AMD EPYC).", "r²SCAN relaxation, 2 runs (8 atoms, 245 k-points, spin-polarised, 5 steps): 15 to 20 s each on 16 vCPUs (AMD EPYC).", "r²SCAN single point with band energies (8 atoms, 245 k-points, bands at 114 k-points): 27 s on 4 vCPUs (AMD EPYC).", "r²SCAN single point with density of states (8 atoms, 5×5×5 k-mesh, 10×10×10 k-mesh for the density of states): 21 s on 4 vCPUs (AMD EPYC).", "r²SCAN+SOC single point with density of states (8 atoms, 5×5×5 k-mesh, 10×10×10 k-mesh for the density of states): 28 s on 16 vCPUs (AMD EPYC).", "Together these used 44 vCPU-minutes."]}}